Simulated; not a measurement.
{"formula": "Mn2Pd8In", "space_group": "C2/m", "property": "electric field gradients and quadrupole couplings", "method": {"name": "r²SCAN", "program": "our DFT code", "known_error": "In our tests on 74 crystals, none a known magnet or with a U, 83 quadrupole couplings lay typically 10% from the measured ones, but small ones can be far off, and in four salts with nearly degenerate d orbitals Fe's Mössbauer splittings were mostly 1.6 to 3 times too large."}, "notes": ["The gradients are for atoms at rest. Vzz is the tensor's principal value of largest size. A coupling is the size of eQVzz/h, for the isotope's tabulated quadrupole moment Q (Stone, IAEA, INDC(NDS)-0833, 2021). A site's number counts its element's sites in the structure's order.", "Spin–orbit coupling is left out, which can move the gradients at and beside In. In our tests it moved some heavy elements' by next to nothing, and Bi's in Bi₂Se₃ by over half.", "The gradients are those of the magnetic state, whose order, uneven filling of the orbitals or slight distortion can give a site a gradient or an asymmetry that the structure's symmetry forbids. Where it makes a site's atoms differ, the largest is given. An NQR line leaves out the hyperfine field of that order, which would split it.", "The remaining notes are on the crystal's structure and ground state.", "r²SCAN can give a metal moments that are too large, or that the real one lacks, and can choose the wrong order."], "caution": "Some of these results are doubtful; see the notes after them.", "structure": {"cell": {"a": 14.06, "b": 4.012, "c": 6.185, "beta": 105.45}, "sites": [["Mn", "4i", 0.2753, 0, 0.3532], ["Pd", "4i", 0.0972, 0, 0.4627], ["Pd", "4i", 0.1818, 0, 0.9156], ["Pd", "4i", 0.356, 0, 0.8031], ["Pd", "4i", 0.4556, 0, 0.2744], ["In", "2a", 0, 0, 0]], "relaxed_in": "r²SCAN", "starting_structure": "a calculated one from the Alexandria database"}, "values": {"sites": {"Mn": {"Vzz_1e21_V_per_m2": -1.17, "asymmetry": 0.11, "isotope": "55Mn", "quadrupole_coupling_size_MHz": 9.35, "highest_NQR_line_MHz": 2.8}, "Pd1": {"Vzz_1e21_V_per_m2": 2.9, "asymmetry": 0.52, "isotope": "105Pd", "quadrupole_coupling_size_MHz": 46.2, "highest_NQR_line_MHz": 13.2}, "Pd2": {"Vzz_1e21_V_per_m2": 3.36, "asymmetry": 0.25, "isotope": "105Pd", "quadrupole_coupling_size_MHz": 53.7, "highest_NQR_line_MHz": 15.9}, "Pd3": {"Vzz_1e21_V_per_m2": -4.4, "asymmetry": 0.77, "isotope": "105Pd", "quadrupole_coupling_size_MHz": 70.2, "highest_NQR_line_MHz": 19.3}, "Pd4": {"Vzz_1e21_V_per_m2": 2.9, "asymmetry": 0.75, "isotope": "105Pd", "quadrupole_coupling_size_MHz": 46.3, "highest_NQR_line_MHz": 12.8}, "In": {"Vzz_1e21_V_per_m2": -3.23, "asymmetry": 0.62, "Vzz_axis": "at 21° to its shortest bond (to Pd)", "isotope": "115In", "quadrupole_coupling_size_MHz": 60.2, "highest_NQR_line_MHz": 9.72}}}, "ground_state": {"method": "r²SCAN", "program": "our DFT code", "energy_above_hull_meV_per_atom": 16, "magnetic_order": "antiferromagnetic"}, "notes_on_the_results": {"notes": ["By Löwdin's projections, In's p orbital along the axis of Vzz holds 0.73 electrons, and the two across it 0.70 each on average. These counts move charge from anions to cations, so they compare only between sites with like neighbours, and to about 0.03 electron. In our tests an imbalance of under 0.2 electron followed the gradient poorly.", "The gradient at Pd1, Pd2, Pd3 and Pd4 is what is left of large parts that cancel. In our repeats of gradients over 0.3 × 10²¹ V/m² that passed our other checks, our DFT code's and VASP's sizes differed by over a quarter at 3 of 36 sites of Pd and 12 of 55 of Pt.", "At Mn, Pd1, Pd2, Pd3 and Pd4, a coarser mesh of k-points may change the gradient by up to a quarter, or by 0.04 × 10²¹ V/m² where it is small."]}, "run_times": {"this_property": ["Our DFT code, r²SCAN single point with electric field gradients, 2 runs (11 atoms, spin-polarised): 1.8 min (576 k-points) and 3.0 min (1,280 k-points) on 16 vCPUs (AMD EPYC).", "Our DFT code, r²SCAN single point (11 atoms, 576 k-points, spin-polarised): 1.9 min on 16 vCPUs (AMD EPYC).", "Together these used 1.8 vCPU-hours."]}}